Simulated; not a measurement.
{"formula": "Sc3SbTe3", "space_group": "I4_132", "property": "Mössbauer parameters", "of": {"nucleus": "121Sb"}, "method": {"name": "r²SCAN+rVV10", "program": "dft", "known_error": "In our tests its isomer shifts missed 16 measured ones by 0.5 mm/s on average, and its quadrupole couplings missed 83 measured ones of various elements, three of them Sb's, by 10% in the median."}, "notes": ["The parameters are for atoms at rest. Velocities are for the γ ray of 37.13 keV. The coupling is eQVzz, for the ground level's tabulated quadrupole moment Q of −543 mb (Stone, IAEA, INDC(NDS)-0833, 2021).", "The isomer shift is against InSb, from the density at the nucleus by a straight line that is fitted to the measured shifts of 16 sites. In our tests that line put InSb itself at +0.47 mm/s, and not at zero. How well it ranks similar crystals hasn't been tested.", "Spin–orbit coupling is left out, which can move the gradients at and beside Sb and Te. In our tests it moved some heavy elements' by next to nothing, and Bi's in Bi₂Se₃ by over half."], "caution": "Some of these results are doubtful; see the notes after them.", "values": {"sites": {"Sb": {"isomer_shift_mm_per_s": 1.38, "quadrupole_coupling_mm_per_s": -0.12, "Vzz_1e21_V_per_m2": 0.27, "asymmetry": 0, "Vzz_axis": "along ⟨111⟩"}}}, "structure": {"cell": {"a": 11.675}, "sites": [["Sc", "24g", 0.125, 0.1261, 0.3761], ["Sb", "8a", 0.125, 0.125, 0.125], ["Te", "24h", 0.125, 0.3751, 0.8749]], "relaxed_in": "r²SCAN+rVV10", "starting_structure": "a calculated one from the Alexandria database"}, "ground_state": {"method": "r²SCAN+rVV10", "program": "dft", "energy_above_hull_meV_per_atom": 8, "magnetic_order": "none"}, "notes_on_the_results": {"notes": ["At Sb, a coarser mesh of k-points changes the quadrupole coupling by 0.01 mm/s.", "By Löwdin's projections, Sb's valence shell holds 1.61 s and 4.14 p electrons, of which the p orbital along the axis of Vzz holds 1.38 electrons, and the two across it 1.38 each on average. These counts move charge from anions to cations, so they compare only between sites with like neighbours, and to about 0.03 electron. In our tests an imbalance of under 0.2 electron followed the gradient poorly. In a few test crystals an s electron was worth about −19 mm/s of shift, and a p electron +1.", "The remaining notes are on the crystal's structure and ground state.", "Spin–orbit coupling takes the ground state's density of states at the Fermi level from 0.06 to 0.08 per eV per atom."]}, "run_times": {"this_property": ["r²SCAN+rVV10 single point with electric field gradients, 2 runs (28 atoms): 18 s (4×4×4 k-mesh) and 23 s (5×5×5 k-mesh) on 16 vCPUs (AMD EPYC).", "r²SCAN+rVV10 single point (28 atoms, 5×5×5 k-mesh): 36 s on 16 vCPUs (AMD EPYC).", "Together these used 21 vCPU-minutes."]}}